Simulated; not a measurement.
{"material": "amorphous SiO₂/largely crystalline HfO₂ with an oxide layer of 50% In and 50% Na", "family": "dipole layers between amorphous silica and largely crystalline hafnia", "design": {"dopant": "Na", "codopant": "In", "share": 50}, "added_cations_1e14_per_cm2": {"In": 3.63, "Na": 3.63}, "method": "Learned potentials made this structure. NEP89 quenched the two films, and PET-MAD relaxed them, and then, with every mass set to 25 u, melted the middle of the stack at 5000 K, held it at 3200 K for 4.5 ps, cooled it to 1400 K in 9 ps and then to 100 K, and relaxed it. r²SCAN at 500 eV (PAW, Γ point, dipole correction) then relaxed it for up to 12 steps, towards 0.12 eV/Å. Atoms tagged 0 stayed where the potentials put them, and those tagged 2 moved as one body. The undoped stacks' and crystalline oxides' values were calculated beforehand in the DFT code, with the same PAW files. A threshold shift is the vacuum step of a blank, which is the same stack with a layer of HfO₂, less this stack's.", "check_against_measurements": "This method missed its check: for six elements, differences between mean shifts were 0.32 V off, where 0.25 was allowed and predicting no change gives 0.44. That supports a large change's direction, and not its size. The other quantities are unchecked. No measured shift was compared for In. No measured shift was compared for Na.", "limits": "There is no silicon channel, gate metal or fixed charge, and the layer was put at the interface by hand. The potentials have no explicit long-range electrostatics. PET-MAD's energies favour large dipoles more than r²SCAN's do, so it probably exaggerates differences between layers. The slab's free faces can set its gap. The melt's height is fixed by an assumed volume for each oxide, which the added thickness mostly repeats.", "note": "This is one small glass. Its step scatters from glass to glass by 0.6 to 1.2 V, depending on the layer, so only the mean of many is a prediction. A state's shares are as the DFT code divides it among the atoms, and another division would give other shares.", "zero_of_the_shifts": "The blank only adds HfO₂ to HfO₂, which should shift nothing, yet its vacuum step lies 0.26 ± 0.05 V from that of the stack with no layer, for an unknown cause. So the zero of these shifts is unsure by about that much, and those from the blank were mostly more negative than the measured ones.", "threshold_shift_of_all_cells_V": {"mean": -0.918, "standard_error": 0.085, "cells": 128, "mean_from_the_stack_with_no_layer": -0.653}, "r2SCAN": {"vacuum_step_hafnia_less_silica_eV": 0.284, "slab_gap_eV": 3.121, "highest_filled_state_shares": {"O": 0.95, "Si": 0.0, "Hf": 0.05, "Na": 0.0, "In": 0.0}, "lowest_empty_state_shares": {"O": 0.57, "Si": 0.1, "Hf": 0.04, "Na": 0.04, "In": 0.26}, "threshold_shift_V": -1.877, "largest_force_left_eV_per_angstrom": 0.465, "dopants": {"In": {"effective_coordination_number": 4.38, "oxygen_bond_angstrom": 2.104, "share_of_its_oxygens_on_Si": 0.53, "share_of_its_oxygens_on_Hf": 0.68}, "Na": {"effective_coordination_number": 4.66, "oxygen_bond_angstrom": 2.448, "share_of_its_oxygens_on_Si": 0.5, "share_of_its_oxygens_on_Hf": 0.5}}, "Si_O_Si_bridges": 43, "oxygens_on_one_Si": 10, "O_O_bonds": 0}, "structure_from_the_learned_potentials": {"cell_angstrom": [10.5, 10.5, 29.0], "elements": "O O O Si O O Si O O Si Si Si O O Si Si O Si O Si O Si Si Si O O Si O Si O O O Si Si O O Si O O Si O O Si O O O O O O O O O O Si O Si Si O O Si O O O O O O O O Si O O O O O O O Hf Hf Hf Hf Hf Hf O Hf O Hf O O O O Hf O Hf O O O Hf O O Hf O O O O O O Hf Hf O O O O Hf Hf O O O O O O O O O O Hf O O O O O Hf Hf Hf Hf O Hf O Hf O O O O O Hf Na O In O In O O O O Na Na In O Na In O", "tags": "1001000010000011101111011111001000101000010000101111001100011000011101012112222121111112122211222211221111112121212121112122212122112222121212211111111111111111", "positions_angstrom": [[10.026, 2.977, 11.765], [1.394, 6.51, 7.717], [8.62, 4.161, 5.459], [8.084, 6.158, 14.511], [8.257, 10.079, 8.999], [5.277, 7.773, 5.931], [3.845, 8.242, 6.499], [9.301, 0.424, 6.898], [4.867, 8.537, 10.24], [4.896, 7.31, 9.21], [1.675, 0.043, 9.085], [8.517, 4.153, 8.587], [9.757, 8.275, 7.631], [2.667, 0.768, 8.048], [8.044, 10.143, 10.589], [6.785, 0.809, 12.773], [2.639, 8.369, 14.738], [6.628, 7.547, 6.785], [0.86, 6.003, 12.209], [3.313, 1.007, 11.328], [4.156, 1.806, 10.224], [6.889, 8.414, 12.669], [4.367, 3.67, 6.502], [4.138, 8.635, 11.681], [9.358, 0.313, 11.274], [0.482, 8.644, 12.366], [6.335, 4.673, 10.515], [9.089, 6.845, 15.507], [2.022, 5.938, 6.334], [6.277, 7.185, 8.352], [7.666, 8.651, 11.214], [3.202, 4.806, 6.368], [3.911, 0.792, 7.037], [8.727, 9.536, 7.548], [6.23, 3.138, 9.931], [3.847, 7.892, 8.103], [9.632, 1.537, 12.31], [3.892, 2.138, 6.079], [4.679, 3.568, 8.091], [0.535, 7.675, 8.437], [0.061, 2.708, 6.628], [5.567, 1.665, 13.326], [7.195, 4.681, 6.13], [7.486, 8.92, 6.717], [1.434, 8.998, 8.681], [0.747, 5.16, 5.617], [7.755, 7.219, 13.287], [3.81, 9.864, 6.256], [0.36, 7.255, 10.042], [6.799, 0.549, 11.144], [5.305, 7.96, 12.642], [2.661, 2.082, 12.345], [7.202, 4.192, 7.668], [10.064, 4.243, 6.279], [5.176, 5.834, 10.027], [1.149, 7.447, 11.564], [5.148, 2.332, 9.02], [7.341, 6.294, 6.068], [0.371, 0.977, 8.884], [1.798, 1.934, 13.732], [2.113, 0.183, 10.603], [2.702, 7.331, 5.745], [9.688, 4.899, 7.73], [8.979, 2.593, 8.704], [5.714, 4.137, 5.652], [8.66, 4.784, 13.826], [6.255, 4.663, 12.129], [7.948, 4.951, 9.95], [9.943, 1.676, 7.752], [2.808, 7.703, 11.553], [5.21, 1.019, 8.033], [4.019, 10.206, 12.077], [10.028, 0.854, 23.541], [2.566, 0.875, 14.657], [7.061, 2.236, 18.957], [1.279, 3.247, 21.525], [3.031, 4.664, 22.006], [1.279, 2.002, 23.113], [8.285, 7.246, 23.116], [0.216, 5.772, 18.007], [6.531, 4.666, 22.005], [4.893, 3.289, 19.37], [6.641, 5.65, 15.096], [1.137, 8.805, 19.294], [3.924, 3.578, 14.781], [8.966, 8.557, 16.623], [9.986, 7.783, 18.114], [8.29, 8.496, 21.533], [4.516, 7.711, 17.676], [1.28, 5.775, 21.726], [10.032, 9.911, 22.019], [1.282, 8.496, 21.532], [1.134, 3.011, 19.438], [6.356, 2.614, 15.645], [10.035, 8.543, 23.495], [3.03, 8.545, 23.489], [8.28, 2.0, 23.111], [3.028, 3.297, 23.481], [10.054, 9.532, 15.406], [4.618, 1.742, 15.411], [10.029, 3.296, 23.486], [4.78, 0.526, 21.722], [8.755, 5.086, 17.852], [2.916, 9.663, 19.833], [6.726, 9.868, 19.816], [4.686, 4.612, 17.699], [8.308, 3.796, 19.288], [5.639, 6.173, 16.844], [4.782, 5.779, 21.718], [9.64, 2.22, 19.311], [6.528, 3.296, 23.477], [3.037, 4.017, 19.87], [3.028, 9.913, 22.015], [3.176, 0.494, 18.149], [3.035, 6.102, 23.534], [6.499, 4.635, 19.892], [8.282, 0.523, 21.726], [10.234, 4.691, 19.871], [8.063, 10.191, 17.519], [3.414, 2.351, 16.98], [3.03, 0.856, 23.537], [9.961, 9.892, 19.887], [1.278, 0.524, 21.728], [4.778, 3.253, 21.522], [6.53, 9.914, 22.014], [4.481, 1.415, 19.267], [6.532, 6.103, 23.533], [4.725, 0.049, 16.703], [8.286, 3.247, 21.524], [8.283, 5.776, 21.722], [8.317, 0.605, 19.272], [2.967, 4.29, 16.372], [4.779, 2.002, 23.107], [4.783, 7.249, 23.112], [10.031, 6.101, 23.538], [10.032, 4.662, 22.01], [1.511, 1.263, 18.759], [1.282, 7.248, 23.117], [7.053, 7.681, 17.224], [6.533, 8.545, 23.486], [4.007, 6.109, 15.723], [4.781, 8.501, 21.53], [6.528, 0.856, 23.535], [2.727, 7.65, 16.505], [8.908, 6.642, 11.18], [0.383, 1.077, 13.307], [0.088, 4.416, 13.12], [1.976, 9.293, 17.473], [6.743, 3.583, 13.91], [1.264, 3.994, 17.702], [1.315, 3.353, 14.366], [8.159, 1.696, 13.112], [6.958, 9.828, 13.464], [3.89, 7.223, 19.846], [4.353, 5.764, 13.458], [1.106, 9.551, 14.145], [1.512, 6.035, 16.376], [8.052, 7.376, 19.625], [5.997, 9.418, 17.887], [1.698, 6.91, 18.965]]}, "structure_after_r2SCAN": {"cell_angstrom": [10.5, 10.5, 29.0], "elements": "O O O Si O O Si O O Si Si Si O O Si Si O Si O Si O Si Si Si O O Si O Si O O O Si Si O O Si O O Si O O Si O O O O O O O O O O Si O Si Si O O Si O O O O O O O O Si O O O O O O O Hf Hf Hf Hf Hf Hf O Hf O Hf O O O O Hf O Hf O O O Hf O O Hf O O O O O O Hf Hf O O O O Hf Hf O O O O O O O O O O Hf O O O O O Hf Hf Hf Hf O Hf O Hf O O O O O Hf Na O In O In O O O O Na Na In O Na In O", "tags": "1001000010000011101111011111001000101000010000101111001100011000011101012112222121111112122211222211221111112121212121112122212122112222121212211111111111111111", "positions_angstrom": [[10.079, 3.028, 11.645], [1.394, 6.51, 7.717], [8.62, 4.161, 5.459], [8.212, 6.162, 14.435], [8.257, 10.079, 8.999], [5.277, 7.773, 5.931], [3.845, 8.242, 6.499], [9.301, 0.424, 6.898], [4.95, 8.566, 10.207], [4.896, 7.31, 9.21], [1.675, 0.043, 9.085], [8.517, 4.153, 8.587], [9.757, 8.275, 7.631], [2.667, 0.768, 8.048], [8.059, 10.158, 10.587], [6.773, 0.944, 12.648], [2.66, 8.438, 14.425], [6.628, 7.547, 6.785], [1.347, 5.861, 12.089], [3.314, 1.033, 11.293], [4.126, 1.838, 10.18], [6.887, 8.533, 12.726], [4.367, 3.67, 6.502], [4.196, 8.699, 11.638], [9.374, 0.349, 11.233], [0.409, 8.441, 12.285], [6.311, 4.709, 10.453], [9.303, 6.704, 15.481], [2.022, 5.938, 6.334], [6.277, 7.185, 8.352], [7.683, 8.694, 11.266], [3.202, 4.806, 6.368], [3.911, 0.792, 7.037], [8.727, 9.536, 7.548], [6.23, 3.152, 9.919], [3.847, 7.892, 8.103], [9.593, 1.629, 12.226], [3.892, 2.138, 6.079], [4.679, 3.568, 8.091], [0.535, 7.675, 8.437], [0.061, 2.708, 6.628], [5.469, 1.76, 13.041], [7.195, 4.681, 6.13], [7.486, 8.92, 6.717], [1.434, 8.998, 8.681], [0.747, 5.16, 5.617], [7.777, 7.46, 13.501], [3.81, 9.864, 6.256], [0.383, 7.165, 10.006], [6.807, 0.591, 11.037], [5.326, 8.02, 12.627], [2.598, 2.135, 12.22], [7.202, 4.192, 7.668], [10.064, 4.243, 6.279], [5.103, 5.824, 9.96], [1.25, 7.365, 11.481], [5.148, 2.332, 9.02], [7.341, 6.294, 6.068], [0.371, 0.977, 8.884], [1.748, 1.944, 13.603], [2.127, 0.161, 10.594], [2.702, 7.331, 5.745], [9.688, 4.899, 7.73], [8.979, 2.593, 8.704], [5.714, 4.137, 5.652], [8.768, 5.002, 13.458], [6.184, 4.803, 12.041], [7.929, 4.984, 9.915], [9.943, 1.676, 7.752], [2.871, 7.784, 11.413], [5.21, 1.019, 8.033], [4.06, 10.261, 12.024], [9.981, 0.906, 23.08], [2.526, 0.839, 14.444], [6.961, 2.274, 18.642], [1.232, 3.3, 21.064], [2.984, 4.717, 21.545], [1.231, 2.054, 22.652], [8.237, 7.299, 22.655], [0.041, 5.829, 17.232], [6.483, 4.718, 21.545], [4.861, 3.33, 18.947], [6.789, 5.571, 14.997], [1.052, 8.802, 18.842], [4.156, 3.709, 14.365], [8.847, 8.638, 16.345], [9.852, 7.777, 17.827], [8.243, 8.548, 21.072], [4.473, 7.76, 17.368], [1.233, 5.827, 21.265], [9.984, 9.963, 21.558], [1.235, 8.549, 21.072], [1.073, 3.191, 18.976], [6.327, 2.471, 15.451], [9.987, 8.595, 23.034], [2.983, 8.597, 23.028], [8.233, 2.052, 22.65], [2.981, 3.35, 23.02], [9.82, 9.495, 14.966], [4.605, 1.662, 15.104], [9.982, 3.348, 23.025], [4.732, 0.579, 21.261], [8.721, 4.895, 17.237], [2.821, 9.721, 19.35], [6.678, 9.917, 19.408], [4.599, 4.624, 17.278], [8.26, 3.831, 18.818], [5.55, 6.224, 16.536], [4.734, 5.831, 21.257], [9.587, 2.281, 18.851], [6.48, 3.348, 23.016], [2.992, 4.12, 19.426], [2.981, 9.965, 21.554], [3.021, 0.556, 17.71], [2.988, 6.154, 23.073], [6.468, 4.76, 19.397], [8.235, 0.575, 21.266], [10.121, 4.789, 19.384], [7.991, 10.293, 17.142], [3.306, 2.402, 16.465], [2.982, 0.909, 23.076], [9.935, 9.958, 19.42], [1.23, 0.577, 21.267], [4.73, 3.305, 21.062], [6.482, 9.966, 21.553], [4.39, 1.48, 18.756], [6.484, 6.155, 23.072], [4.628, 0.017, 16.31], [8.238, 3.3, 21.064], [8.235, 5.828, 21.261], [8.276, 0.689, 18.896], [2.93, 4.334, 15.886], [4.731, 2.055, 22.646], [4.736, 7.301, 22.651], [9.983, 6.153, 23.077], [9.984, 4.715, 21.55], [1.439, 1.444, 18.288], [1.234, 7.3, 22.656], [6.978, 7.779, 16.716], [6.485, 8.597, 23.025], [4.019, 6.196, 15.331], [4.734, 8.553, 21.069], [6.48, 0.908, 23.074], [2.681, 7.654, 16.199], [8.882, 6.704, 11.25], [0.318, 1.155, 13.244], [0.173, 4.484, 12.98], [1.809, 9.38, 17.003], [6.266, 3.785, 13.86], [1.231, 4.139, 17.226], [1.432, 3.408, 14.251], [8.128, 1.809, 12.972], [6.872, 9.994, 13.418], [3.791, 7.199, 19.444], [3.812, 5.843, 12.949], [1.045, 9.546, 13.976], [1.486, 6.045, 15.713], [8.034, 7.278, 19.3], [5.902, 9.483, 17.554], [1.704, 6.992, 18.19]]}, "run_times": ["melt and quench of 2 cells with the learned potential PET-MAD, 64 runs (160 atoms): 1,886 to 6,805 s each on 4 vCPUs (AMD EPYC, Intel Xeon).", "r²SCAN relaxation, 128 runs (160 atoms): 115 to 591 s each on 16 vCPUs (AMD EPYC, Intel Xeon).", "HSE06 single point, 4 runs (160 atoms): 429 to 851 s each on 16 vCPUs (AMD EPYC, Intel Xeon)."]}